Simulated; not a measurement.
{"formula": "BaZn3Ga2", "space_group": "C2/m", "property": "plasma frequency and Fermi velocity", "method": {"name": "r²SCAN", "program": "The DFT code and BoltzTraP2 26.3.1", "known_error": "In our tests on 28 metals, its plasma frequencies missed the measured ones by 13% in the median and were mostly too high, most of all in the magnets Fe and FeSn, at 1.7 and 2.6 times the measured."}, "notes": ["BoltzTraP2 interpolated the bands from 1690 irreducible k-points. The sums over the Fermi surface are at 300 K, without spin–orbit coupling. The plasma frequency is Drude's, unscreened. All electrons are taken to have one mean free path λ, which isn't calculated. Correlations that make electrons heavier are left out."], "values": {"plasma_frequency_eV": 4.07, "rms_fermi_velocity_1e5_m_per_s": 7.03, "resistivity_times_mean_free_path_1e-16_ohm_m2": 21.9, "lowest_plasma_frequency_eV": 3.24, "highest_plasma_frequency_eV": 4.99, "resistivity_times_mean_free_path_along_best_axis_1e-16_ohm_m2": 15.2, "resistivity_times_mean_free_path_along_worst_axis_1e-16_ohm_m2": 32.7}, "structure": {"cell": {"a": 17.291, "b": 4.291, "c": 7.251, "beta": 114.65}, "sites": [["Ba", "4i", 0.1101, 0, 0.1239], ["Zn", "4i", 0.0768, 0, 0.6039], ["Zn", "4i", 0.3196, 0, 0.1298], ["Zn", "4i", 0.3298, 0, 0.4971], ["Ga", "4i", 0.2355, 0, 0.7281], ["Ga", "4i", 0.4982, 0, 0.308]], "relaxed_in": "r²SCAN", "starting_structure": "a calculated one from the Alexandria database"}, "ground_state": {"method": "r²SCAN", "program": "dft", "energy_above_hull_meV_per_atom": 109, "magnetic_order": "none"}, "notes_on_the_results": {"notes": ["The plasma frequency is 4.99 eV along b, 3.79 at 5° from a and 3.24 at 5° from the normal to the ab plane, with a root mean square of 4.07. On their own k-mesh, these sums have 0.26 states per eV and atom at the Fermi level.", "The resistivity times λ is 15.2 × 10⁻¹⁶ Ω m² along b, 24.6 at 4° from a and 32.7 at 4° from the normal to the ab plane, with a harmonic mean of 21.9."]}, "run_times": {"this_property": ["r²SCAN single point with band energies, 7 runs (12 atoms, 200 k-points): from 11 s (bands at 262 k-points) to 44 s (bands at 320 k-points) on 16 vCPUs, summing to 3.2 min.", "BoltzTraP2, band interpolation and Boltzmann transport, 4 runs (12 atoms, 6 bands): from 6 s (112 irreducible k-points) to 17 s (1,690 irreducible k-points) on 4 vCPUs (AMD EPYC), summing to 37 s.", "Together these used 54 vCPU-minutes."]}}